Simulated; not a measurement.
{"material": "amorphous Al₀.₉Y₀.₁O₁.₅ on GaN", "family": "amorphous insulators on GaN and silicon carbide", "design": {"channel": "GaN", "host": "Al", "guest": "Y", "share": 0.1, "nitrogen": 0}, "what": "one periodic stack of amorphous Al₀.₉Y₀.₁O₁.₅ and GaN(0001), with two interfaces", "formula": "Al45Ga120Y5H18N120O84", "method": "Quenched from the melt with the learned potential PET-MAD, and partly relaxed in r²SCAN with the channel's inner planes held. The barriers use this stack's line-up, HSE06 edges for the channel, and dielectric-dependent PBE0 edges for the vibrating glass. The channel is two mirrored halves, whose backs are capped with hydrogen and face each other across a gap.", "check_against_measurements": {"summary": "Barriers for holes were compared with 18 photoemission values from three groups, mostly of simple oxides on GaN. A change of insulator within one group's values was 0.63 eV off, against 1.03 eV for predicting no change, but among the metal oxides alone it was hardly better than predicting no change. Barriers for electrons failed the same check (1.6 eV off, no better than no change), and oxynitrides, the interface's own dipole and the other properties are unchecked.", "properties": {"barrier for holes": {"bar": "missed, with an error in a change of 0.63 eV, where 0.5 was allowed and predicting no change gives 1.03", "least_change_taken_as_resolved": "0.65 eV"}}, "failed": {"barrier for electrons": "an error in a change of 1.63 eV, against a bar of 0.50 and 1.60 for predicting no change"}}, "known_limit": "Against 12 measured cases on GaN and SiC, ten of this method's conduction edges were within about 0.8 eV, as often high as low. MgO's was about 3 eV too low, and that of an oxide of Al and Ti 1.5 eV too high. So a change in the barrier for electrons between insulators was no better than predicting none.", "caveats": ["By our own rule, a cell is partly crystallised if its cations' strongest Bragg peak is over half a perfect crystal's. Glassy ones have 0.15 to 0.4 of it, and some lie between.", "The hybrid's gaps of these glasses can miss those of real films by about 2 eV either way. Silica's is 9.9 eV against a measured 8.9 (Afanas'ev and Stesmans, 2000), and MgO's barriers on GaN are 2.3 eV for holes and 0.1 for electrons, against a measured 1.2 and 2.8 (Supardan and colleagues, 2019)."], "against_photoemission": "This very pair wasn't compared. In the check's Al₂O₃ on GaN, the insulator's conduction edge over the channel's valence edge is 0.13 eV above the median of 3 series of measurements (whose values span 0.8 eV), and the barrier for holes is within 0.1 eV of the median of 2 series of measurements (whose values span 0.8 eV). This design may miss by another amount.", "quench_ps": 13.8, "partly_crystallised": false, "strongest_bragg_peak_of_the_cations": 0.217, "barriers_ev": {"electrons": 2.481, "holes": 1.417}, "r2scan_gap_at_one_k_point_ev": 2.188, "largest_force_left_ev_angstrom": 0.12, "structure_from_learned_potential": {"lattice_angstrom": [[9.567, 5.524, 0.0], [-9.567, 5.524, 0.0], [0.0, 0.0, 45.746]], "sites_fractional": [["Ga", 0.0082, 0.5012, 0.612], ["Ga", 0.1672, 0.8271, 0.6125], ["Ga", 0.999, 0.9959, 0.6119], ["Ga", 0.1749, 0.3293, 0.6163], ["Ga", 0.3349, 0.6604, 0.612], ["Ga", 0.3298, 0.1592, 0.6122], ["Ga", 0.5017, 0.4927, 0.6163], ["Ga", 0.6679, 0.8338, 0.6135], ["Ga", 0.4944, 0.9932, 0.6115], ["Ga", 0.6759, 0.3299, 0.6125], ["Ga", 0.8336, 0.6612, 0.6122], ["Ga", 0.835, 0.1619, 0.6135], ["N", 0.1718, 0.6654, 0.5981], ["N", 0.3305, 0.9944, 0.5977], ["N", 0.1643, 0.1622, 0.5989], ["N", 0.3376, 0.4935, 0.6001], ["N", 0.5009, 0.8293, 0.5983], ["N", 0.5036, 0.3276, 0.6008], ["N", 0.6652, 0.663, 0.6008], ["N", 0.8343, 0.9975, 0.599], ["N", 0.6671, 0.1599, 0.5998], ["N", 0.8385, 0.4984, 0.598], ["N", 0.9999, 0.8294, 0.5994], ["N", 0.0053, 0.3285, 0.6004], ["Ga", 0.1675, 0.6668, 0.5559], ["Ga", 0.3328, 0.9993, 0.5558], ["Ga", 0.1662, 0.1668, 0.5565], ["Ga", 0.3338, 0.4983, 0.5571], ["Ga", 0.5001, 0.8326, 0.5562], ["Ga", 0.5004, 0.333, 0.5572], ["Ga", 0.6656, 0.6659, 0.5572], ["Ga", 0.8332, 0.9997, 0.5563], ["Ga", 0.6668, 0.1658, 0.5565], ["Ga", 0.8343, 0.5, 0.5559], ["Ga", 0.0003, 0.833, 0.5564], ["Ga", 0.0015, 0.3324, 0.5573], ["N", 0.0, 0.5, 0.5426], ["N", 0.1667, 0.8333, 0.5426], ["N", 0.0, 0.0, 0.5426], ["N", 0.1667, 0.3333, 0.5426], ["N", 0.3333, 0.6667, 0.5426], ["N", 0.3333, 0.1667, 0.5426], ["N", 0.5, 0.5, 0.5426], ["N", 0.6667, 0.8333, 0.5426], ["N", 0.5, 0.0, 0.5426], ["N", 0.6667, 0.3333, 0.5426], ["N", 0.8333, 0.6667, 0.5426], ["N", 0.8333, 0.1667, 0.5426], ["Ga", 0.0, 0.5, 0.4998], ["Ga", 0.1667, 0.8333, 0.4998], ["Ga", 0.0, 0.0, 0.4998], ["Ga", 0.1667, 0.3333, 0.4998], ["Ga", 0.3333, 0.6667, 0.4998], ["Ga", 0.3333, 0.1667, 0.4998], ["Ga", 0.5, 0.5, 0.4998], ["Ga", 0.6667, 0.8333, 0.4998], ["Ga", 0.5, 0.0, 0.4998], ["Ga", 0.6667, 0.3333, 0.4998], ["Ga", 0.8333, 0.6667, 0.4998], ["Ga", 0.8333, 0.1667, 0.4998], ["N", 0.1667, 0.6667, 0.4858], ["N", 0.3333, 1.0, 0.4858], ["N", 0.1667, 0.1667, 0.4858], ["N", 0.3333, 0.5, 0.4858], ["N", 0.5, 0.8333, 0.4858], ["N", 0.5, 0.3333, 0.4858], ["N", 0.6667, 0.6667, 0.4858], ["N", 0.8333, 1.0, 0.4858], ["N", 0.6667, 0.1667, 0.4858], ["N", 0.8333, 0.5, 0.4858], ["N", 0.0, 0.8333, 0.4858], ["N", 1.0, 0.3333, 0.4858], ["Ga", 0.1667, 0.6667, 0.443], ["Ga", 0.3333, 1.0, 0.443], ["Ga", 0.1667, 0.1667, 0.443], ["Ga", 0.3333, 0.5, 0.443], ["Ga", 0.5, 0.8333, 0.443], ["Ga", 0.5, 0.3333, 0.443], ["Ga", 0.6667, 0.6667, 0.443], ["Ga", 0.8333, 1.0, 0.443], ["Ga", 0.6667, 0.1667, 0.443], ["Ga", 0.8333, 0.5, 0.443], ["Ga", 0.0, 0.8333, 0.443], ["Ga", 1.0, 0.3333, 0.443], ["N", 0.0, 0.5, 0.429], ["N", 0.1667, 0.8333, 0.429], ["N", 0.0, 0.0, 0.429], ["N", 0.1667, 0.3333, 0.429], ["N", 0.3333, 0.6667, 0.429], ["N", 0.3333, 0.1667, 0.429], ["N", 0.5, 0.5, 0.429], ["N", 0.6667, 0.8333, 0.429], ["N", 0.5, 0.0, 0.429], ["N", 0.6667, 0.3333, 0.429], ["N", 0.8333, 0.6667, 0.429], ["N", 0.8333, 0.1667, 0.429], ["Ga", 0.0, 0.5, 0.3862], ["Ga", 0.1667, 0.8333, 0.3862], ["Ga", 0.0, 0.0, 0.3862], ["Ga", 0.1667, 0.3333, 0.3862], ["Ga", 0.3333, 0.6667, 0.3862], ["Ga", 0.3333, 0.1667, 0.3862], ["Ga", 0.5, 0.5, 0.3862], ["Ga", 0.6667, 0.8333, 0.3862], ["Ga", 0.5, 0.0, 0.3862], ["Ga", 0.6667, 0.3333, 0.3862], ["Ga", 0.8333, 0.6667, 0.3862], ["Ga", 0.8333, 0.1667, 0.3862], ["N", 0.1667, 0.6667, 0.3722], ["N", 0.3333, 1.0, 0.3722], ["N", 0.1667, 0.1667, 0.3722], ["N", 0.3333, 0.5, 0.3722], ["N", 0.5, 0.8333, 0.3722], ["N", 0.5, 0.3333, 0.3722], ["N", 0.6667, 0.6667, 0.3722], ["N", 0.8333, 1.0, 0.3722], ["N", 0.6667, 0.1667, 0.3722], ["N", 0.8333, 0.5, 0.3722], ["N", 0.0, 0.8333, 0.3722], ["N", 1.0, 0.3333, 0.3722], ["H", 0.3333, 1.0, 0.3499], ["H", 0.1667, 0.1667, 0.3499], ["H", 0.3333, 0.5, 0.3499], ["H", 0.5, 0.8333, 0.3499], ["H", 0.6667, 0.6667, 0.3499], ["H", 0.6667, 0.1667, 0.3499], ["H", 0.8333, 0.5, 0.3499], ["H", 0.0, 0.8333, 0.3499], ["H", 1.0, 0.3333, 0.3499], ["Ga", 0.0094, 0.5066, 0.003], ["Ga", 0.1653, 0.8374, 0.0004], ["Ga", 0.9998, 0.0037, 0.9984], ["Ga", 0.1663, 0.3319, 0.9986], ["Ga", 0.3394, 0.6755, 0.9985], ["Ga", 0.3336, 0.1673, 0.0002], ["Ga", 0.5016, 0.4986, 0.9991], ["Ga", 0.6685, 0.8394, 0.9999], ["Ga", 0.4977, 0.0034, 0.0017], ["Ga", 0.6734, 0.34, 0.9999], ["Ga", 0.832, 0.6694, 0.9994], ["Ga", 0.8361, 0.1686, 0.0003], ["N", 0.1744, 0.6758, 0.0143], ["N", 0.3322, 0.003, 0.015], ["N", 0.1679, 0.1678, 0.0136], ["N", 0.334, 0.502, 0.0114], ["N", 0.5004, 0.838, 0.0149], ["N", 0.5031, 0.3328, 0.0139], ["N", 0.664, 0.668, 0.0133], ["N", 0.8366, 0.0043, 0.0144], ["N", 0.669, 0.1706, 0.0128], ["N", 0.8381, 0.5057, 0.0144], ["N", 0.997, 0.836, 0.0133], ["N", 0.0038, 0.3341, 0.0149], ["Ga", 0.1687, 0.6687, 0.0569], ["Ga", 0.333, 0.0004, 0.0572], ["Ga", 0.1664, 0.1665, 0.0564], ["Ga", 0.3333, 0.5003, 0.0557], ["Ga", 0.4999, 0.8334, 0.0569], ["Ga", 0.5004, 0.3331, 0.0566], ["Ga", 0.6663, 0.6669, 0.0563], ["Ga", 0.8341, 0.0005, 0.0567], ["Ga", 0.6674, 0.1674, 0.0566], ["Ga", 0.8337, 0.501, 0.0569], ["Ga", 0.9993, 0.8339, 0.0563], ["Ga", 0.0009, 0.3328, 0.0571], ["N", 0.0, 0.5, 0.0708], ["N", 0.1667, 0.8333, 0.0708], ["N", 0.0, 0.0, 0.0708], ["N", 0.1667, 0.3333, 0.0708], ["N", 0.3333, 0.6667, 0.0708], ["N", 0.3333, 0.1667, 0.0708], ["N", 0.5, 0.5, 0.0708], ["N", 0.6667, 0.8333, 0.0708], ["N", 0.5, 0.0, 0.0708], ["N", 0.6667, 0.3333, 0.0708], ["N", 0.8333, 0.6667, 0.0708], ["N", 0.8333, 0.1667, 0.0708], ["Ga", 0.0, 0.5, 0.1135], ["Ga", 0.1667, 0.8333, 0.1135], ["Ga", 0.0, 0.0, 0.1135], ["Ga", 0.1667, 0.3333, 0.1135], ["Ga", 0.3333, 0.6667, 0.1135], ["Ga", 0.3333, 0.1667, 0.1135], ["Ga", 0.5, 0.5, 0.1135], ["Ga", 0.6667, 0.8333, 0.1135], ["Ga", 0.5, 0.0, 0.1135], ["Ga", 0.6667, 0.3333, 0.1135], ["Ga", 0.8333, 0.6667, 0.1135], ["Ga", 0.8333, 0.1667, 0.1135], ["N", 0.1667, 0.6667, 0.1275], ["N", 0.3333, 1.0, 0.1275], ["N", 0.1667, 0.1667, 0.1275], ["N", 0.3333, 0.5, 0.1275], ["N", 0.5, 0.8333, 0.1275], ["N", 0.5, 0.3333, 0.1275], ["N", 0.6667, 0.6667, 0.1275], ["N", 0.8333, 1.0, 0.1275], ["N", 0.6667, 0.1667, 0.1275], ["N", 0.8333, 0.5, 0.1275], ["N", 0.0, 0.8333, 0.1275], ["N", 1.0, 0.3333, 0.1275], ["Ga", 0.1667, 0.6667, 0.1703], ["Ga", 0.3333, 1.0, 0.1703], ["Ga", 0.1667, 0.1667, 0.1703], ["Ga", 0.3333, 0.5, 0.1703], ["Ga", 0.5, 0.8333, 0.1703], ["Ga", 0.5, 0.3333, 0.1703], ["Ga", 0.6667, 0.6667, 0.1703], ["Ga", 0.8333, 1.0, 0.1703], ["Ga", 0.6667, 0.1667, 0.1703], ["Ga", 0.8333, 0.5, 0.1703], ["Ga", 0.0, 0.8333, 0.1703], ["Ga", 1.0, 0.3333, 0.1703], ["N", 0.0, 0.5, 0.1843], ["N", 0.1667, 0.8333, 0.1843], ["N", 0.0, 0.0, 0.1843], ["N", 0.1667, 0.3333, 0.1843], ["N", 0.3333, 0.6667, 0.1843], ["N", 0.3333, 0.1667, 0.1843], ["N", 0.5, 0.5, 0.1843], ["N", 0.6667, 0.8333, 0.1843], ["N", 0.5, 0.0, 0.1843], ["N", 0.6667, 0.3333, 0.1843], ["N", 0.8333, 0.6667, 0.1843], ["N", 0.8333, 0.1667, 0.1843], ["Ga", 0.0, 0.5, 0.2271], ["Ga", 0.1667, 0.8333, 0.2271], ["Ga", 0.0, 0.0, 0.2271], ["Ga", 0.1667, 0.3333, 0.2271], ["Ga", 0.3333, 0.6667, 0.2271], ["Ga", 0.3333, 0.1667, 0.2271], ["Ga", 0.5, 0.5, 0.2271], ["Ga", 0.6667, 0.8333, 0.2271], ["Ga", 0.5, 0.0, 0.2271], ["Ga", 0.6667, 0.3333, 0.2271], ["Ga", 0.8333, 0.6667, 0.2271], ["Ga", 0.8333, 0.1667, 0.2271], ["N", 0.1667, 0.6667, 0.2411], ["N", 0.3333, 1.0, 0.2411], ["N", 0.1667, 0.1667, 0.2411], ["N", 0.3333, 0.5, 0.2411], ["N", 0.5, 0.8333, 0.2411], ["N", 0.5, 0.3333, 0.2411], ["N", 0.6667, 0.6667, 0.2411], ["N", 0.8333, 1.0, 0.2411], ["N", 0.6667, 0.1667, 0.2411], ["N", 0.8333, 0.5, 0.2411], ["N", 0.0, 0.8333, 0.2411], ["N", 1.0, 0.3333, 0.2411], ["H", 0.3333, 1.0, 0.2634], ["H", 0.1667, 0.1667, 0.2634], ["H", 0.3333, 0.5, 0.2634], ["H", 0.5, 0.8333, 0.2634], ["H", 0.6667, 0.6667, 0.2634], ["H", 0.6667, 0.1667, 0.2634], ["H", 0.8333, 0.5, 0.2634], ["H", 0.0, 0.8333, 0.2634], ["H", 1.0, 0.3333, 0.2634], ["O", 0.4495, 0.3116, 0.8085], ["O", 0.5298, 0.7006, 0.752], ["O", 0.7785, 0.1504, 0.8611], ["O", 0.1166, 0.0439, 0.8943], ["O", 0.969, 0.0772, 0.844], ["O", 0.4467, 0.9555, 0.6509], ["Al", 0.8551, 0.6036, 0.7738], ["O", 0.0312, 0.4996, 0.9638], ["O", 0.7225, 0.3781, 0.9585], ["O", 0.8354, 0.6562, 0.6533], ["Al", 0.7771, 0.4177, 0.8307], ["O", 0.0546, 0.7135, 0.8599], ["O", 0.1936, 0.1053, 0.7873], ["O", 0.7347, 0.3609, 0.6521], ["Al", 0.4801, 0.5017, 0.894], ["Al", 0.9477, 0.7458, 0.8356], ["Al", 0.366, 0.4034, 0.6845], ["O", 0.1702, 0.7728, 0.7852], ["Al", 0.3209, 0.998, 0.9444], ["O", 0.6777, 0.426, 0.7034], ["O", 0.1644, 0.8711, 0.9609], ["O", 0.3266, 0.6885, 0.8901], ["Al", 0.4724, 0.1889, 0.8331], ["O", 0.1452, 0.9608, 0.6919], ["O", 0.9432, 0.4218, 0.9127], ["Al", 0.3509, 0.3423, 0.8354], ["O", 0.4449, 0.2586, 0.7482], ["Al", 0.6795, 0.506, 0.9434], ["O", 0.8039, 0.7466, 0.8486], ["O", 0.1531, 0.5381, 0.7978], ["O", 0.4137, 0.7686, 0.8021], ["O", 0.6832, 0.225, 0.9025], ["Al", 0.229, 0.7799, 0.8807], ["O", 0.8428, 0.172, 0.6553], ["O", 0.965, 0.3772, 0.7008], ["O", 0.2819, 0.9444, 0.9061], ["O", 0.616, 0.3425, 0.851], ["Y", 0.7223, 0.7516, 0.73], ["O", 0.7472, 0.9523, 0.7075], ["O", 0.3644, 0.7059, 0.9577], ["O", 0.8684, 0.2104, 0.9595], ["Al", 0.958, 0.5817, 0.8885], ["Al", 0.2893, 0.0873, 0.8849], ["O", 0.2818, 0.6388, 0.7469], ["O", 0.1467, 0.8131, 0.6536], ["Al", 0.8745, 0.37, 0.948], ["O", 0.6974, 0.5574, 0.756], ["O", 0.6653, 0.8773, 0.6528], ["Al", 0.3293, 0.1186, 0.7233], ["Y", 0.9937, 0.846, 0.9295], ["Al", 0.9694, 0.0554, 0.8835], ["O", 0.2872, 0.1538, 0.8473], ["O", 0.7333, 0.1921, 0.7523], ["O", 0.9865, 0.0177, 0.9577], ["O", 0.4819, 0.0666, 0.8103], ["Al", 0.5068, 0.7828, 0.8863], ["Al", 0.5735, 0.2924, 0.8898], ["O", 0.6824, 0.0182, 0.8079], ["O", 0.509, 0.9599, 0.7593], ["O", 0.8527, 0.9008, 0.9012], ["O", 0.4209, 0.0634, 0.7009], ["Al", 0.6272, 0.1139, 0.7846], ["Al", 0.4948, 0.9175, 0.8252], ["Al", 0.3074, 0.9789, 0.6701], ["Al", 0.1214, 0.6265, 0.7596], ["Al", 0.6052, 0.0581, 0.8818], ["Al", 0.438, 0.781, 0.7643], ["O", 0.3013, 0.401, 0.7674], ["O", 0.2251, 0.3112, 0.6546], ["Al", 0.9919, 0.169, 0.9428], ["O", 0.022, 0.1517, 0.6955], ["O", 0.5247, 0.4713, 0.6572], ["O", 0.5558, 0.9264, 0.9108], ["O", 0.4893, 0.5053, 0.7158], ["O", 0.1074, 0.7016, 0.723], ["Al", 0.8851, 0.3491, 0.6672], ["O", 0.4361, 0.8121, 0.7003], ["O", 0.8587, 0.6587, 0.9017], ["O", 0.6139, 0.4594, 0.9069], ["O", 0.0588, 0.9059, 0.8176], ["O", 0.0292, 0.497, 0.6514], ["Al", 0.8419, 0.1205, 0.8274], ["Al", 0.0613, 0.3077, 0.7161], ["Al", 0.3704, 0.5359, 0.7398], ["O", 0.1663, 0.3021, 0.9568], ["O", 0.5084, 0.4518, 0.9596], ["O", 0.3306, 0.1588, 0.9586], ["Al", 0.4907, 0.8262, 0.6647], ["O", 0.1927, 0.2936, 0.8184], ["Al", 0.7667, 0.7375, 0.8845], ["O", 0.9041, 0.7798, 0.7039], ["O", 0.0419, 0.3331, 0.7537], ["O", 0.2446, 0.4496, 0.7064], ["O", 0.9735, 0.9759, 0.6542], ["Al", 0.0618, 0.8343, 0.7254], ["O", 0.9647, 0.1923, 0.9044], ["O", 0.8134, 0.6644, 0.9589], ["O", 0.3373, 0.4448, 0.9172], ["O", 0.5655, 0.9066, 0.8584], ["O", 0.3537, 0.6637, 0.6519], ["O", 0.74, 0.3023, 0.8006], ["Al", 0.6939, 0.4869, 0.6688], ["Y", 0.1935, 0.617, 0.6905], ["Al", 0.159, 0.1329, 0.6751], ["O", 0.8602, 0.5888, 0.8126], ["Al", 0.1289, 0.9152, 0.7811], ["O", 0.6624, 0.8805, 0.9624], ["Al", 0.3415, 0.269, 0.7776], ["O", 0.205, 0.9757, 0.7447], ["O", 0.9577, 0.7876, 0.7612], ["Al", 0.8582, 0.2882, 0.8866], ["Al", 0.5805, 0.4227, 0.7327], ["O", 0.4654, 0.9925, 0.9606], ["O", 0.9371, 0.5064, 0.7632], ["Y", 0.2026, 0.5496, 0.9279], ["O", 0.2984, 0.2333, 0.7008], ["Al", 0.2372, 0.7079, 0.8135], ["Al", 0.9883, 0.8207, 0.6693], ["Y", 0.5955, 0.0334, 0.718], ["Al", 0.1213, 0.0935, 0.8239], ["O", 0.2824, 0.1041, 0.6501], ["Al", 0.8799, 0.3233, 0.7721], ["O", 0.3983, 0.2384, 0.9059], ["O", 0.9476, 0.2566, 0.8023], ["Al", 0.8547, 0.0311, 0.6765], ["O", 0.8846, 0.4344, 0.8619], ["O", 0.4705, 0.1054, 0.8693], ["O", 0.4308, 0.4719, 0.8587], ["O", 0.3062, 0.8251, 0.8436], ["Al", 0.5178, 0.8723, 0.9473], ["O", 0.5896, 0.686, 0.894], ["Al", 0.3456, 0.3143, 0.9393], ["Al", 0.1332, 0.3684, 0.7901], ["O", 0.1115, 0.6772, 0.9099]]}, "structure_after_r2scan": {"lattice_angstrom": [[9.567, 5.524, 0.0], [-9.567, 5.524, 0.0], [0.0, 0.0, 45.746]], "sites_fractional": [["Ga", 0.0063, 0.5013, 0.6122], ["Ga", 0.1655, 0.8271, 0.613], ["Ga", 0.9973, 0.9966, 0.6122], ["Ga", 0.1731, 0.3297, 0.6163], ["Ga", 0.3336, 0.6608, 0.6124], ["Ga", 0.328, 0.1595, 0.6126], ["Ga", 0.4999, 0.4932, 0.6165], ["Ga", 0.6661, 0.8345, 0.6142], ["Ga", 0.4929, 0.9939, 0.612], ["Ga", 0.6736, 0.3308, 0.6129], ["Ga", 0.8321, 0.6615, 0.6126], ["Ga", 0.8333, 0.1627, 0.6139], ["N", 0.1705, 0.6657, 0.5984], ["N", 0.3289, 0.9945, 0.5979], ["N", 0.163, 0.1626, 0.5989], ["N", 0.3363, 0.4941, 0.6003], ["N", 0.4998, 0.8302, 0.5986], ["N", 0.5018, 0.328, 0.6009], ["N", 0.664, 0.6639, 0.6011], ["N", 0.8325, 0.998, 0.5993], ["N", 0.6656, 0.1609, 0.6], ["N", 0.8367, 0.4988, 0.5982], ["N", 0.9985, 0.8299, 0.5996], ["N", 0.0036, 0.3289, 0.6005], ["Ga", 0.1675, 0.6669, 0.5562], ["Ga", 0.3326, 0.9993, 0.5561], ["Ga", 0.166, 0.1668, 0.5566], ["Ga", 0.3337, 0.4985, 0.5573], ["Ga", 0.5, 0.8328, 0.5565], ["Ga", 0.5003, 0.333, 0.5574], ["Ga", 0.6655, 0.6662, 0.5575], ["Ga", 0.833, 0.9998, 0.5566], ["Ga", 0.6666, 0.1658, 0.5568], ["Ga", 0.8341, 0.5002, 0.5561], ["Ga", 0.0001, 0.833, 0.5566], ["Ga", 0.0013, 0.3324, 0.5574], ["N", 0.0, 0.5, 0.5426], ["N", 0.1667, 0.8333, 0.5426], ["N", 0.0, 0.0, 0.5426], ["N", 0.1667, 0.3333, 0.5426], ["N", 0.3333, 0.6667, 0.5426], ["N", 0.3333, 0.1667, 0.5426], ["N", 0.5, 0.5, 0.5426], ["N", 0.6667, 0.8333, 0.5426], ["N", 0.5, 0.0, 0.5426], ["N", 0.6667, 0.3333, 0.5426], ["N", 0.8333, 0.6667, 0.5426], ["N", 0.8333, 0.1667, 0.5426], ["Ga", 0.0, 0.5, 0.4998], ["Ga", 0.1667, 0.8333, 0.4998], ["Ga", 0.0, 0.0, 0.4998], ["Ga", 0.1667, 0.3333, 0.4998], ["Ga", 0.3333, 0.6667, 0.4998], ["Ga", 0.3333, 0.1667, 0.4998], ["Ga", 0.5, 0.5, 0.4998], ["Ga", 0.6667, 0.8333, 0.4998], ["Ga", 0.5, 0.0, 0.4998], ["Ga", 0.6667, 0.3333, 0.4998], ["Ga", 0.8333, 0.6667, 0.4998], ["Ga", 0.8333, 0.1667, 0.4998], ["N", 0.1667, 0.6667, 0.4858], ["N", 0.3333, 1.0, 0.4858], ["N", 0.1667, 0.1667, 0.4858], ["N", 0.3333, 0.5, 0.4858], ["N", 0.5, 0.8333, 0.4858], ["N", 0.5, 0.3333, 0.4858], ["N", 0.6667, 0.6667, 0.4858], ["N", 0.8333, 1.0, 0.4858], ["N", 0.6667, 0.1667, 0.4858], ["N", 0.8333, 0.5, 0.4858], ["N", 0.0, 0.8333, 0.4858], ["N", 1.0, 0.3333, 0.4858], ["Ga", 0.1667, 0.6667, 0.443], ["Ga", 0.3333, 1.0, 0.443], ["Ga", 0.1667, 0.1667, 0.443], ["Ga", 0.3333, 0.5, 0.443], ["Ga", 0.5, 0.8333, 0.443], ["Ga", 0.5, 0.3333, 0.443], ["Ga", 0.6667, 0.6667, 0.443], ["Ga", 0.8333, 1.0, 0.443], ["Ga", 0.6667, 0.1667, 0.443], ["Ga", 0.8333, 0.5, 0.443], ["Ga", 0.0, 0.8333, 0.443], ["Ga", 1.0, 0.3333, 0.443], ["N", 0.0, 0.5, 0.429], ["N", 0.1667, 0.8333, 0.429], ["N", 0.0, 0.0, 0.429], ["N", 0.1667, 0.3333, 0.429], ["N", 0.3333, 0.6667, 0.429], ["N", 0.3333, 0.1667, 0.429], ["N", 0.5, 0.5, 0.429], ["N", 0.6667, 0.8333, 0.429], ["N", 0.5, 0.0, 0.429], ["N", 0.6667, 0.3333, 0.429], ["N", 0.8333, 0.6667, 0.429], ["N", 0.8333, 0.1667, 0.429], ["Ga", 0.0, 0.5, 0.3862], ["Ga", 0.1667, 0.8333, 0.3862], ["Ga", 0.0, 0.0, 0.3862], ["Ga", 0.1667, 0.3333, 0.3862], ["Ga", 0.3333, 0.6667, 0.3862], ["Ga", 0.3333, 0.1667, 0.3862], ["Ga", 0.5, 0.5, 0.3862], ["Ga", 0.6667, 0.8333, 0.3862], ["Ga", 0.5, 0.0, 0.3862], ["Ga", 0.6667, 0.3333, 0.3862], ["Ga", 0.8333, 0.6667, 0.3862], ["Ga", 0.8333, 0.1667, 0.3862], ["N", 0.1667, 0.6667, 0.3722], ["N", 0.3333, 1.0, 0.3722], ["N", 0.1667, 0.1667, 0.3722], ["N", 0.3333, 0.5, 0.3722], ["N", 0.5, 0.8333, 0.3722], ["N", 0.5, 0.3333, 0.3722], ["N", 0.6667, 0.6667, 0.3722], ["N", 0.8333, 1.0, 0.3722], ["N", 0.6667, 0.1667, 0.3722], ["N", 0.8333, 0.5, 0.3722], ["N", 0.0, 0.8333, 0.3722], ["N", 1.0, 0.3333, 0.3722], ["H", 0.3333, 1.0, 0.3499], ["H", 0.1667, 0.1667, 0.3499], ["H", 0.3333, 0.5, 0.3499], ["H", 0.5, 0.8333, 0.3499], ["H", 0.6667, 0.6667, 0.3499], ["H", 0.6667, 0.1667, 0.3499], ["H", 0.8333, 0.5, 0.3499], ["H", 0.0, 0.8333, 0.3499], ["H", 1.0, 0.3333, 0.3499], ["Ga", 0.0076, 0.5069, 0.0027], ["Ga", 0.1638, 0.8382, 0.0001], ["Ga", 0.9986, 0.004, 0.9981], ["Ga", 0.1645, 0.3319, 0.9986], ["Ga", 0.3376, 0.6758, 0.9984], ["Ga", 0.3323, 0.168, 0.0002], ["Ga", 0.5002, 0.4995, 0.9991], ["Ga", 0.6668, 0.8401, 0.9997], ["Ga", 0.4959, 0.0039, 0.0015], ["Ga", 0.6716, 0.3409, 0.9998], ["Ga", 0.8306, 0.6698, 0.9993], ["Ga", 0.8348, 0.1696, 0.0003], ["N", 0.1728, 0.6762, 0.0141], ["N", 0.3309, 0.0036, 0.015], ["N", 0.1666, 0.1681, 0.0137], ["N", 0.3326, 0.5025, 0.0115], ["N", 0.4989, 0.8387, 0.0149], ["N", 0.5021, 0.3338, 0.0139], ["N", 0.6628, 0.6688, 0.0133], ["N", 0.8353, 0.005, 0.0142], ["N", 0.6675, 0.1713, 0.0128], ["N", 0.8367, 0.506, 0.0144], ["N", 0.9957, 0.8365, 0.0133], ["N", 0.0027, 0.3348, 0.0149], ["Ga", 0.1686, 0.6688, 0.0567], ["Ga", 0.3328, 0.0005, 0.0571], ["Ga", 0.1662, 0.1665, 0.0563], ["Ga", 0.333, 0.5003, 0.0556], ["Ga", 0.4997, 0.8335, 0.0568], ["Ga", 0.5003, 0.3331, 0.0566], ["Ga", 0.6661, 0.6671, 0.0562], ["Ga", 0.834, 0.0006, 0.0565], ["Ga", 0.6671, 0.1674, 0.0564], ["Ga", 0.8337, 0.5012, 0.0568], ["Ga", 0.999, 0.8339, 0.0562], ["Ga", 0.0009, 0.333, 0.057], ["N", 0.0, 0.5, 0.0708], ["N", 0.1667, 0.8333, 0.0708], ["N", 0.0, 0.0, 0.0708], ["N", 0.1667, 0.3333, 0.0708], ["N", 0.3333, 0.6667, 0.0708], ["N", 0.3333, 0.1667, 0.0708], ["N", 0.5, 0.5, 0.0708], ["N", 0.6667, 0.8333, 0.0708], ["N", 0.5, 0.0, 0.0708], ["N", 0.6667, 0.3333, 0.0708], ["N", 0.8333, 0.6667, 0.0708], ["N", 0.8333, 0.1667, 0.0708], ["Ga", 0.0, 0.5, 0.1135], ["Ga", 0.1667, 0.8333, 0.1135], ["Ga", 0.0, 0.0, 0.1135], ["Ga", 0.1667, 0.3333, 0.1135], ["Ga", 0.3333, 0.6667, 0.1135], ["Ga", 0.3333, 0.1667, 0.1135], ["Ga", 0.5, 0.5, 0.1135], ["Ga", 0.6667, 0.8333, 0.1135], ["Ga", 0.5, 0.0, 0.1135], ["Ga", 0.6667, 0.3333, 0.1135], ["Ga", 0.8333, 0.6667, 0.1135], ["Ga", 0.8333, 0.1667, 0.1135], ["N", 0.1667, 0.6667, 0.1275], ["N", 0.3333, 1.0, 0.1275], ["N", 0.1667, 0.1667, 0.1275], ["N", 0.3333, 0.5, 0.1275], ["N", 0.5, 0.8333, 0.1275], ["N", 0.5, 0.3333, 0.1275], ["N", 0.6667, 0.6667, 0.1275], ["N", 0.8333, 1.0, 0.1275], ["N", 0.6667, 0.1667, 0.1275], ["N", 0.8333, 0.5, 0.1275], ["N", 0.0, 0.8333, 0.1275], ["N", 1.0, 0.3333, 0.1275], ["Ga", 0.1667, 0.6667, 0.1703], ["Ga", 0.3333, 1.0, 0.1703], ["Ga", 0.1667, 0.1667, 0.1703], ["Ga", 0.3333, 0.5, 0.1703], ["Ga", 0.5, 0.8333, 0.1703], ["Ga", 0.5, 0.3333, 0.1703], ["Ga", 0.6667, 0.6667, 0.1703], ["Ga", 0.8333, 1.0, 0.1703], ["Ga", 0.6667, 0.1667, 0.1703], ["Ga", 0.8333, 0.5, 0.1703], ["Ga", 0.0, 0.8333, 0.1703], ["Ga", 1.0, 0.3333, 0.1703], ["N", 0.0, 0.5, 0.1843], ["N", 0.1667, 0.8333, 0.1843], ["N", 0.0, 0.0, 0.1843], ["N", 0.1667, 0.3333, 0.1843], ["N", 0.3333, 0.6667, 0.1843], ["N", 0.3333, 0.1667, 0.1843], ["N", 0.5, 0.5, 0.1843], ["N", 0.6667, 0.8333, 0.1843], ["N", 0.5, 0.0, 0.1843], ["N", 0.6667, 0.3333, 0.1843], ["N", 0.8333, 0.6667, 0.1843], ["N", 0.8333, 0.1667, 0.1843], ["Ga", 0.0, 0.5, 0.2271], ["Ga", 0.1667, 0.8333, 0.2271], ["Ga", 0.0, 0.0, 0.2271], ["Ga", 0.1667, 0.3333, 0.2271], ["Ga", 0.3333, 0.6667, 0.2271], ["Ga", 0.3333, 0.1667, 0.2271], ["Ga", 0.5, 0.5, 0.2271], ["Ga", 0.6667, 0.8333, 0.2271], ["Ga", 0.5, 0.0, 0.2271], ["Ga", 0.6667, 0.3333, 0.2271], ["Ga", 0.8333, 0.6667, 0.2271], ["Ga", 0.8333, 0.1667, 0.2271], ["N", 0.1667, 0.6667, 0.2411], ["N", 0.3333, 1.0, 0.2411], ["N", 0.1667, 0.1667, 0.2411], ["N", 0.3333, 0.5, 0.2411], ["N", 0.5, 0.8333, 0.2411], ["N", 0.5, 0.3333, 0.2411], ["N", 0.6667, 0.6667, 0.2411], ["N", 0.8333, 1.0, 0.2411], ["N", 0.6667, 0.1667, 0.2411], ["N", 0.8333, 0.5, 0.2411], ["N", 0.0, 0.8333, 0.2411], ["N", 1.0, 0.3333, 0.2411], ["H", 0.3333, 1.0, 0.2634], ["H", 0.1667, 0.1667, 0.2634], ["H", 0.3333, 0.5, 0.2634], ["H", 0.5, 0.8333, 0.2634], ["H", 0.6667, 0.6667, 0.2634], ["H", 0.6667, 0.1667, 0.2634], ["H", 0.8333, 0.5, 0.2634], ["H", 0.0, 0.8333, 0.2634], ["H", 1.0, 0.3333, 0.2634], ["O", 0.4413, 0.3128, 0.8084], ["O", 0.5253, 0.7037, 0.7514], ["O", 0.7712, 0.1513, 0.861], ["O", 0.1099, 0.044, 0.8942], ["O", 0.9613, 0.0784, 0.844], ["O", 0.4432, 0.9561, 0.6514], ["Al", 0.8483, 0.6044, 0.7737], ["O", 0.0259, 0.4994, 0.9635], ["O", 0.7187, 0.3796, 0.9585], ["O", 0.8318, 0.658, 0.6537], ["Al", 0.7689, 0.4195, 0.8303], ["O", 0.045, 0.7179, 0.86], ["O", 0.1865, 0.108, 0.7871], ["O", 0.7295, 0.3626, 0.6526], ["Al", 0.4732, 0.5043, 0.8938], ["Al", 0.9387, 0.7484, 0.8352], ["Al", 0.3591, 0.4035, 0.6847], ["O", 0.1605, 0.7732, 0.7849], ["Al", 0.3171, 0.0006, 0.9441], ["O", 0.6754, 0.4303, 0.704], ["O", 0.1615, 0.8737, 0.9609], ["O", 0.3195, 0.6913, 0.8903], ["Al", 0.4652, 0.1912, 0.8329], ["O", 0.1399, 0.9614, 0.692], ["O", 0.9361, 0.4228, 0.9124], ["Al", 0.3432, 0.3451, 0.835], ["O", 0.4404, 0.2612, 0.7482], ["Al", 0.6752, 0.5077, 0.943], ["O", 0.7951, 0.7485, 0.8485], ["O", 0.1459, 0.5392, 0.7976], ["O", 0.4068, 0.7708, 0.8013], ["O", 0.676, 0.2269, 0.9022], ["Al", 0.2201, 0.781, 0.8802], ["O", 0.8385, 0.1733, 0.6557], ["O", 0.9581, 0.3783, 0.701], ["O", 0.2754, 0.9458, 0.9059], ["O", 0.6085, 0.3451, 0.8508], ["Y", 0.732, 0.7686, 0.7342], ["O", 0.7441, 0.956, 0.7086], ["O", 0.3583, 0.7063, 0.9576], ["O", 0.8658, 0.2117, 0.9596], ["Al", 0.9495, 0.5834, 0.8881], ["Al", 0.2826, 0.0889, 0.8846], ["O", 0.2753, 0.6396, 0.7468], ["O", 0.1429, 0.8133, 0.6541], ["Al", 0.8694, 0.3697, 0.9476], ["O", 0.6905, 0.5606, 0.7565], ["O", 0.6625, 0.8793, 0.6536], ["Al", 0.324, 0.1203, 0.7235], ["Y", 0.9907, 0.8457, 0.9286], ["Al", 0.963, 0.0561, 0.8834], ["O", 0.2797, 0.1564, 0.8473], ["O", 0.7278, 0.1921, 0.7525], ["O", 0.9838, 0.0179, 0.9577], ["O", 0.4754, 0.0682, 0.8104], ["Al", 0.4992, 0.7849, 0.8859], ["Al", 0.5654, 0.2937, 0.8895], ["O", 0.6757, 0.0189, 0.8077], ["O", 0.5018, 0.9624, 0.7592], ["O", 0.8468, 0.9015, 0.9013], ["O", 0.4153, 0.0651, 0.7012], ["Al", 0.6204, 0.1156, 0.7846], ["Al", 0.4873, 0.9182, 0.8247], ["Al", 0.3031, 0.9798, 0.6704], ["Al", 0.1145, 0.6261, 0.7595], ["Al", 0.5974, 0.06, 0.8816], ["Al", 0.4318, 0.7831, 0.7635], ["O", 0.2955, 0.4037, 0.7676], ["O", 0.2193, 0.3109, 0.6548], ["Al", 0.9883, 0.1689, 0.9426], ["O", 0.0164, 0.1526, 0.6959], ["O", 0.5199, 0.4725, 0.6575], ["O", 0.5497, 0.9282, 0.9106], ["O", 0.4794, 0.5024, 0.7159], ["O", 0.1003, 0.7022, 0.7231], ["Al", 0.8796, 0.3503, 0.6675], ["O", 0.4301, 0.8147, 0.7009], ["O", 0.8485, 0.6577, 0.9018], ["O", 0.6055, 0.4603, 0.9067], ["O", 0.05, 0.9082, 0.8173], ["O", 0.0236, 0.4977, 0.6516], ["Al", 0.8347, 0.1224, 0.8272], ["Al", 0.0555, 0.3096, 0.7161], ["Al", 0.3647, 0.5374, 0.7395], ["O", 0.1623, 0.3015, 0.9571], ["O", 0.5049, 0.4532, 0.9597], ["O", 0.328, 0.161, 0.9589], ["Al", 0.4868, 0.8266, 0.6655], ["O", 0.1841, 0.2953, 0.8186], ["Al", 0.7589, 0.7389, 0.8844], ["O", 0.8979, 0.7836, 0.7044], ["O", 0.0354, 0.3343, 0.7536], ["O", 0.2373, 0.4504, 0.7064], ["O", 0.9704, 0.9783, 0.6544], ["Al", 0.0564, 0.8361, 0.7254], ["O", 0.96, 0.193, 0.9046], ["O", 0.81, 0.6648, 0.959], ["O", 0.3326, 0.4475, 0.9176], ["O", 0.5565, 0.9083, 0.8582], ["O", 0.3504, 0.6646, 0.6523], ["O", 0.7326, 0.3035, 0.8005], ["Al", 0.6893, 0.4898, 0.6694], ["Y", 0.1866, 0.6191, 0.6903], ["Al", 0.1532, 0.1332, 0.6752], ["O", 0.8519, 0.5908, 0.8126], ["Al", 0.122, 0.918, 0.781], ["O", 0.6557, 0.8782, 0.9622], ["Al", 0.3355, 0.2713, 0.7773], ["O", 0.1983, 0.9773, 0.7448], ["O", 0.9484, 0.7902, 0.7612], ["Al", 0.8509, 0.2904, 0.886], ["Al", 0.5755, 0.4272, 0.7327], ["O", 0.4603, 0.9925, 0.9606], ["O", 0.9299, 0.5075, 0.7632], ["Y", 0.1955, 0.5516, 0.9272], ["O", 0.2915, 0.233, 0.7009], ["Al", 0.2302, 0.7092, 0.8127], ["Al", 0.9832, 0.8221, 0.6698], ["Y", 0.5911, 0.0365, 0.718], ["Al", 0.1136, 0.0963, 0.8236], ["O", 0.2781, 0.1043, 0.6503], ["Al", 0.8737, 0.3245, 0.7721], ["O", 0.3907, 0.2384, 0.9061], ["O", 0.9403, 0.2574, 0.8023], ["Al", 0.8485, 0.0314, 0.677], ["O", 0.8767, 0.4368, 0.8616], ["O", 0.463, 0.1077, 0.8692], ["O", 0.4219, 0.4735, 0.8586], ["O", 0.2971, 0.8231, 0.8432], ["Al", 0.5123, 0.8721, 0.947], ["O", 0.5823, 0.6887, 0.8938], ["Al", 0.3415, 0.3162, 0.9392], ["Al", 0.1265, 0.3696, 0.79], ["O", 0.1026, 0.6789, 0.9096]]}, "definitions": "The barrier for holes is the channel's valence edge less the insulator's, and that for electrons is the insulator's conduction edge less the channel's. By our own rule, the glass's valence edge passes over one filled level for every 20 anions, which in oxides usually puts it 0.2 to 0.7 eV under the highest, and with nitrogen can put it further. Its conduction edge passes over up to as many empty levels that are spread over fewer than ten atoms.", "run_times": ["r²SCAN and HSE06 on the channel's crystal (4 atoms): 11 s on 16 vCPUs (Intel Xeon).", "melt, quench and vibrations of the glass with PET-MAD, 6 runs (120 atoms): 1,290 to 1,602 s each on 4 vCPUs (Intel Xeon).", "r²SCAN relaxation of the glass in the DFT code, 6 runs (120 atoms): 128 to 296 s each on 16 vCPUs (AMD EPYC, Intel Xeon).", "levels of the glass in the DFT code, once with HSE06 and twice with dielectric-dependent PBE0, 6 runs (120 atoms): 147 to 430 s each on 16 vCPUs (AMD EPYC, Intel Xeon).", "melt and quench of the insulator on the channel with PET-MAD, 10 runs (302 atoms): 955 to 2,778 s each on 16 vCPUs (AMD EPYC, Intel Xeon).", "r²SCAN relaxation of the stack in the DFT code, 10 runs (392 atoms): 277 to 527 s each on 16 vCPUs (AMD EPYC, Intel Xeon)."]}